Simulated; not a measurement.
{"formula": "Fe3V2Sb(PO4)6", "space_group": "R3", "property": "band gap", "method": {"name": "HSE06, without phonons or spin–orbit coupling, but for the values that name the coupling", "program": "dft", "known_error": "In our tests on 44 magnetic insulators of 3d metals, HSE06 missed the measured gap, mostly an edge of absorption, by 0.7 eV on average, and was usually too wide."}, "notes": ["The least direct gap is taken within one spin.", "HSE06 can hold up moments and open a false gap in a compound that is really a metal, as many with one d electron or a mixed valence are.", "That is with the moments along c, and is only an estimate, since a magnet's band edges may be other states in the two methods.", "Coordinates of k are in the reciprocal axes of the conventional cell.", "The remaining notes are on the crystal's structure and ground state.", "r²SCAN+U can choose the wrong magnetic order, or give one to a crystal that really has none."], "values": {"band_gap_eV": 1.71, "gap_type": "indirect, but nearly direct", "valence_top_at": "zone-boundary point k = (0.5, 0, 0.5)", "conduction_bottom_at": "Γ", "least_direct_gap_eV": 1.73, "least_direct_gap_at": "Γ", "band_gap_with_spin_orbit_eV": 1.69, "sizes_of_the_largest_moments_within_atomic_spheres_μB": {"Fe": 4.06, "V": 2.29}}, "structure": {"cell": {"a": 8.585, "c": 20.775}, "sites": [["Fe", "3a", 0, 0, 0], ["Fe", "3a", 0, 0, 0.2112], ["Fe", "3a", 0, 0, 0.4983], ["V", "3a", 0, 0, 0.3554], ["V", "3a", 0, 0, 0.8601], ["Sb", "3a", 0, 0, 0.7119], ["P", "9b", 0.0025, 0.2938, 0.1046], ["P", "9b", 0.0387, 0.6696, 0.2706], ["O", "9b", 0.0157, 0.1781, 0.7778], ["O", "9b", 0.0173, 0.8349, 0.2802], ["O", "9b", 0.1359, 0.4662, 0.8326], ["O", "9b", 0.1367, 0.6662, 0.3337], ["O", "9b", 0.1412, 0.4645, 0.7107], ["O", "9b", 0.1455, 0.678, 0.2122], ["O", "9b", 0.1645, 0.4844, 0.0977], ["O", "9b", 0.1675, 0.6871, 0.599]], "relaxed_in": "r²SCAN+U (U = 2.5 eV on Fe and 1 eV on V)", "starting_structure": "a calculated one from the Materials Project"}, "ground_state": {"method": "r²SCAN+U", "program": "dft", "energy_above_hull_meV_per_atom": 65, "band_gap_eV": 0.91, "band_gap_with_spin_orbit_eV": 0.88, "magnetic_order": "ferrimagnetic"}, "notes_on_the_results": {"notes": ["Both edges belong to the minority spin.", "The gap with spin–orbit coupling is HSE06's, less the 0.02 eV that the coupling takes from the gap in r²SCAN+U on this structure."]}, "run_times": {"this_property": ["HSE06 single point with band energies (36 atoms, 16 k-points, bands at 4 k-points, spin-polarised): 2.5 min on 16 vCPUs (AMD EPYC)."]}}